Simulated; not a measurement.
{"molecule": "HSO2", "what": "The cross section and rate for the ionisation of hydridodioxosulfur by electrons, with its polarisability, in the gas", "formula": "HO2S", "about": "Each species is calculated as one molecule in vacuum, in its lowest form found. Molecules are chosen to fill series, and some have never been made.", "series": ["The ions of MO2H, in the gas", "The ions of SO2X, in the gas", "The ions of SOₙH, in the gas", "The ions of SO2Hₙ, in the gas"], "method": {"structure": "The lowest form found of the neutral, a doublet, from starts that the learned potential OrbMol-v2 proposed. It was relaxed in ωB97X-D3(BJ), in PySCF.", "cross_section": "The binary-encounter-Bethe (BEB) model of Kim and Rudd (Phys. Rev. A 50, 3954), a formula with no fitted constant, on the binding and kinetic energies of Hartree–Fock orbitals from PySCF 2.15.1. Those are in def2-TZVP. The level with the largest share (97%) of the orbital that ωB97X-D3(BJ)'s ion lacks is moved to ωB97M-V's vertical ionisation energy, as is any that lies above that, and the others keep Hartree–Fock's energies, which are often too deep. The rates depend strongly on those levels, so they're rougher than the peak. It's the total over all the ions that a collision gives, but leaves out excitation followed by autoionisation. Orbitals of like energies are listed together. Atoms beyond Ne have that basis uncontracted, and SBKJC core potentials, after Huo and Kim (Chem. Phys. Lett. 319, 576). Ionisation from those cores is left out.", "on_G₀W₀'s_levels": "The same sum, on ωB97X-D3(BJ)'s orbitals in that basis, with their binding energies from PySCF's G₀W₀ (density-fitted, by analytic continuation), and with no level moved. Each estimates a band of the photoelectron spectrum, without spin–orbit coupling, though beyond about 20 eV a real band often breaks up into satellites. Levels that DFT puts deeper than 40 eV only keep DFT's energies, and are marked so. A level's make-up is Löwdin's, in the free atoms' orbitals. Each spin has levels of its own, which only roughly stand for the ion's multiplets.", "dipole_and_polarisability": "ωB97M-V without its VV10 term, in PySCF, with all electrons in x2c-TZVPPall and diffuse functions. The polarisability is the electronic part alone, from the dipole in small static fields."}, "checks_against_measurements": ["On 13 measured peak cross sections of main-group molecules (etchants, CO2 and halides of Si, Ga, Ge and Sn), BEB on Hartree–Fock's levels is off by a mean of 1.54 Å² (20.6%), and it misses the limits that were set beforehand (20% in values, 50% in their differences, and 85% of those with the right sign). Its mean signed error is -9.8%, and its largest is 3.71 Å². Its differences between related molecules are 38% off, and 10 of the 11 that are clearly not zero have the right sign. On those 13, BEB on G₀W₀'s levels is off by 22.7%, and misses the limits too. On 7 more (alcohols, oxides of nitrogen and C2H2), which are too few to judge, the two are off by 12.5% and 20.6%, or 16.1% and 19.5% with a rough value for SiMe4.", "The rates, and the cross sections away from the peak, aren't checked.", "On 240 measured photoelectron bands up to 20 eV, of 50 small closed-shell molecules with no metal (matched in order), G₀W₀ is off by a mean of 0.24 eV (1.6%) and at most 1.0 eV, which passes the limit of 3% that was set beforehand. On 58 measured first bands of closed shells, many with heavy atoms, G₀W₀ is off by a mean of 0.15 eV (1.3%) and at most 0.5 eV, which passes the limit of 3% that was set beforehand. Radicals' aren't checked.", "On 16 measured polarisabilities (of hydrides, halides, three metallocenes and OsO4), ωB97M-V is off by a mean of 0.31 Å³ (3.6%), which passes the limit of 6% that was set beforehand, as do its trends. It had no case like this one, so this counts as unchecked."], "vertical_ionisation_energy_eV": {"ωB97M-V": 10.64, "PBE0-D3(BJ)": 10.76, "r²SCAN-D4": 10.63, "B2GP-PLYP-D3(BJ)": 10.5, "CCSD(T)": 10.43}, "Hartree–Fock_orbitals_[binding_eV,kinetic_eV,electrons]": [[12.2, 48.7, 1, "moved to the ionisation energy"], [12.7, 55.0, 1], [14.2, 61.7, 1], [14.3, 54.7, 1], [14.6, 63.2, 1], [14.9, 56.8, 1], [15.9, 62.5, 1], [16.8, 36.9, 1], [18.0, 60.4, 1], [18.9, 61.4, 1], [19.2, 44.9, 2], [20.4, 38.2, 1], [24.1, 40.6, 1], [25.7, 39.6, 1], [37.0, 71.6, 1], [38.1, 74.4, 1], [39.8, 53.8, 1], [40.7, 56.8, 1], [560.6, 794.5, 4]], "BEB_cross_section_Å²": {"12 eV": 0.0598, "15 eV": 0.291, "20 eV": 1.14, "30 eV": 2.89, "50 eV": 4.67, "70 eV": 5.3, "100 eV": 5.47, "200 eV": 4.69, "500 eV": 2.92, "1000 eV": 1.81}, "its_peak": {"eV": 94, "Å²": 5.47}, "BEB_rate_coefficient_for_Maxwellian_electrons_m³_per_s": {"kT = 2 eV": {"value": 4.8e-17, "with_the_methods'_highest_and_lowest_ionisation_energies": [4.6e-17, 5.3e-17]}, "kT = 3 eV": {"value": 5.1e-16, "with_the_methods'_highest_and_lowest_ionisation_energies": [4.9e-16, 5.3e-16]}, "kT = 5 eV": {"value": 4.3e-15, "with_the_methods'_highest_and_lowest_ionisation_energies": [4.2e-15, 4.4e-15]}, "kT = 10 eV": {"value": 2.8e-14, "with_the_methods'_highest_and_lowest_ionisation_energies": [2.8e-14, 2.8e-14]}}, "on_G₀W₀'s_levels": {"G₀W₀_levels_[binding_eV,kinetic_eV,electrons,make-up]": [[10.7, 51.3, 1, "52% O 2p, 24% S 3p"], [12.5, 60.1, 1, "95% O 2p"], [13.1, 61.2, 3, "90% O 2p"], [13.5, 57.6, 1, "80% O 2p"], [13.8, 62.8, 1, "97% O 2p"], [16.0, 38.2, 1, "52% O 2p, 43% S 3p"], [16.4, 62.3, 1, "72% O 2p"], [16.8, 62.8, 1, "72% O 2p"], [17.0, 43.6, 1, "54% O 2p, 37% S 3p"], [17.7, 45.3, 1, "47% O 2p, 28% S 3p"], [18.3, 40.0, 1, "41% O 2p, 37% S 3p"], [21.9, 40.7, 1, "25% O 2s, 23% S 3s"], [22.7, 40.6, 1, "26% S 3s, 25% O 2s"], [32.1, 73.7, 2, "70% O 2s, 24% S 3p"], [34.6, 52.9, 2, "52% O 2s, 30% S 3s"], [524.0, 793.8, 4, "100% O 1s", "DFT's"]], "BEB_cross_section_Å²": {"12 eV": 0.0547, "15 eV": 0.441, "20 eV": 1.55, "30 eV": 3.53, "50 eV": 5.48, "70 eV": 6.12, "100 eV": 6.24, "200 eV": 5.28, "500 eV": 3.26, "1000 eV": 2.01}, "its_peak": {"eV": 90, "Å²": 6.26}, "BEB_rate_coefficient_for_Maxwellian_electrons_m³_per_s": {"kT = 2 eV": 6.3e-17, "kT = 3 eV": 6.7e-16, "kT = 5 eV": 5.5e-15, "kT = 10 eV": 3.4e-14}, "agreement": "Its first level, at 10.69 eV, is 1% above ωB97M-V's vertical ionisation energy. Its peak is 14% above that on Hartree–Fock's levels, and its rate at kT = 3 eV is 32% above theirs."}, "in_ωB97M-V": {"dipole_moment_D": 2.58, "mean_polarisability_Å³": 4.36}, "atoms_in_ωB97X-D3(BJ)_Å": "S 0.000 0.000 0.000; O -1.338 -0.548 0.043; O 0.678 0.521 1.167; H -0.052 1.041 -0.897", "run_times": ["ωB97X-D3(BJ) relaxations of a neutral species, with its vibrations, and its single points in four functionals and with spin–orbit coupling, and its ions at that structure, its Hartree–Fock orbitals and its dipole in small fields, in PySCF (4 atoms): 110 s on 4 vCPUs (AMD EPYC).", "ωB97X-D3(BJ) single points of a neutral and its cation, with the neutral's Hartree–Fock orbitals and G0W0 levels, in PySCF (4 atoms): 22 s on 4 vCPUs (AMD EPYC)."]}